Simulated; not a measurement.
{"series": "The ions of LaF₃₋ₙClₙ, in the gas", "what_changes": "the number of F ligands that Cl replaces, n", "about": "These values are gathered from the members' own records, and the series may have further members that aren't given here. A pair of members is compared in the methods that have both. The methods disagree on it if two put it in opposite orders, each by more than any stated margin, and it's otherwise too close to tell if one is within that margin. Signs are counted likewise. A percentage is null where the mean size is within the margin. Agreement between methods doesn't show that they're right.", "quantities": [{"quantity": "the vertical ionisation energy, in eV", "methods_and_checks": ["Single points in PySCF, in a triple-zeta basis with diffuse functions (quadruple zeta for CCSD(T)), on ωB97X-D3(BJ) structures, with a shared spin–orbit shift and, unless the value is vertical, zero-point energy. A member may never have been made. The check that follows covers only the members that are marked as within it. On 24 measured vertical ionisation energies of transition metals' compounds (d⁰ and d¹⁰ halides and oxides, metallocenes and two carbonyls), ωB97M-V is off by a mean of 0.22 eV (2.3%), which passes the limit of 5% that was set beforehand, as do its trends."], "members": [{"member": "LaF3", "note": "It's within the check. In B2GP-PLYP-D3(BJ), LaF3⁺ at the neutral's structure slid away from the electronic state that it started in.", "ωB97M-V": 12.73, "PBE0-D3(BJ)": 12.15, "r²SCAN-D4": 11.63, "B2GP-PLYP-D3(BJ)": 13.28, "CCSD(T)": 12.98}, {"member": "LaFCl2", "note": "It's within the check.", "ωB97M-V": 11.24, "PBE0-D3(BJ)": 10.76, "r²SCAN-D4": 10.52, "B2GP-PLYP-D3(BJ)": 11.03, "CCSD(T)": 11.25}, {"member": "LaCl3", "note": "It's within the check.", "ωB97M-V": 11.3, "PBE0-D3(BJ)": 10.7, "r²SCAN-D4": 10.38, "B2GP-PLYP-D3(BJ)": 11.04, "CCSD(T)": 11.32}], "agreement": {"margin": 0.05, "all methods": {"on_each_member's_sign": {"agree": 3, "disagree": 0}, "on_each_pair's_order": {"agree": 2, "disagree": 1}}, "PBE0-D3(BJ) against ωB97M-V": {"on_each_member's_sign": {"agree": 3, "disagree": 0}, "on_each_pair's_order": {"agree": 2, "disagree": 1}, "mean_difference": -0.553, "mean_absolute_difference_as_percent_of_the_mean_size": 4.7, "mean_absolute_difference_in_changes_between_members_as_percent_of_their_mean_size": 8.1}, "r²SCAN-D4 against ωB97M-V": {"on_each_member's_sign": {"agree": 3, "disagree": 0}, "on_each_pair's_order": {"agree": 2, "disagree": 1}, "mean_difference": -0.913, "mean_absolute_difference_as_percent_of_the_mean_size": 7.8, "mean_absolute_difference_in_changes_between_members_as_percent_of_their_mean_size": 25.5}, "B2GP-PLYP-D3(BJ) against ωB97M-V": {"on_each_member's_sign": {"agree": 3, "disagree": 0}, "on_each_pair's_order": {"agree": 2, "disagree": 0, "too_close_to_tell": 1}, "mean_difference": 0.0267, "mean_absolute_difference_as_percent_of_the_mean_size": 2.9, "mean_absolute_difference_in_changes_between_members_as_percent_of_their_mean_size": 54.4}, "CCSD(T) against ωB97M-V": {"on_each_member's_sign": {"agree": 3, "disagree": 0}, "on_each_pair's_order": {"agree": 3, "disagree": 0}, "mean_difference": 0.0933, "mean_absolute_difference_as_percent_of_the_mean_size": 0.8, "mean_absolute_difference_in_changes_between_members_as_percent_of_their_mean_size": 16.1}}}, {"quantity": "the adiabatic ionisation energy, in eV", "methods_and_checks": ["Single points in PySCF, in a triple-zeta basis with diffuse functions (quadruple zeta for CCSD(T)), on ωB97X-D3(BJ) structures, with a shared spin–orbit shift and, unless the value is vertical, zero-point energy. A member may never have been made. Each ion has the lowest form that any start reached. Other isomers weren't searched for, and may lie lower. The check that follows covers only the members that are marked as within it. On 23 measured adiabatic ionisation energies of transition metals' compounds (small oxides, carbonyls, Cp compounds and three monofluorides), ωB97M-V is off by a mean of 0.22 eV (2.9%), which passes the limit of 5% that was set beforehand, as do its trends."], "members": [{"member": "LaF3", "note": "It's within the check.", "ωB97M-V": 11.67, "PBE0-D3(BJ)": 11.54, "r²SCAN-D4": 11.32, "B2GP-PLYP-D3(BJ)": 11.86, "CCSD(T)": 11.95}, {"member": "LaFCl2", "ωB97M-V": 9.98, "PBE0-D3(BJ)": 9.82, "r²SCAN-D4": 9.74, "B2GP-PLYP-D3(BJ)": 9.99, "CCSD(T)": 10.06}, {"member": "LaCl3", "ωB97M-V": 10.12, "PBE0-D3(BJ)": 9.94, "r²SCAN-D4": 9.87, "B2GP-PLYP-D3(BJ)": 10.11, "CCSD(T)": 10.2}], "agreement": {"margin": 0.05, "all methods": {"on_each_member's_sign": {"agree": 3, "disagree": 0}, "on_each_pair's_order": {"agree": 3, "disagree": 0}}, "PBE0-D3(BJ) against ωB97M-V": {"on_each_member's_sign": {"agree": 3, "disagree": 0}, "on_each_pair's_order": {"agree": 3, "disagree": 0}, "mean_difference": -0.157, "mean_absolute_difference_as_percent_of_the_mean_size": 1.5, "mean_absolute_difference_in_changes_between_members_as_percent_of_their_mean_size": 3.0}, "r²SCAN-D4 against ωB97M-V": {"on_each_member's_sign": {"agree": 3, "disagree": 0}, "on_each_pair's_order": {"agree": 3, "disagree": 0}, "mean_difference": -0.28, "mean_absolute_difference_as_percent_of_the_mean_size": 2.6, "mean_absolute_difference_in_changes_between_members_as_percent_of_their_mean_size": 6.5}, "B2GP-PLYP-D3(BJ) against ωB97M-V": {"on_each_member's_sign": {"agree": 3, "disagree": 0}, "on_each_pair's_order": {"agree": 3, "disagree": 0}, "mean_difference": 0.0633, "mean_absolute_difference_as_percent_of_the_mean_size": 0.7, "mean_absolute_difference_in_changes_between_members_as_percent_of_their_mean_size": 11.8}, "CCSD(T) against ωB97M-V": {"on_each_member's_sign": {"agree": 3, "disagree": 0}, "on_each_pair's_order": {"agree": 3, "disagree": 0}, "mean_difference": 0.147, "mean_absolute_difference_as_percent_of_the_mean_size": 1.4, "mean_absolute_difference_in_changes_between_members_as_percent_of_their_mean_size": 11.8}}}, {"quantity": "the adiabatic electron affinity, in eV", "methods_and_checks": ["Single points in PySCF, in a triple-zeta basis with diffuse functions (quadruple zeta for CCSD(T)), on ωB97X-D3(BJ) structures, with a shared spin–orbit shift and, unless the value is vertical, zero-point energy. A member may never have been made. Each ion has the lowest form that any start reached. Other isomers weren't searched for, and may lie lower. The check that follows covers only the members that are marked as within it. On 36 measured adiabatic electron affinities of transition metals' compounds (mostly oxides and carbonyls, with only two halides), ωB97M-V is off by a mean of 0.20 eV (9.8%), which passes the limit of 12% that was set beforehand, as do its trends."], "members": [{"member": "LaF3", "ωB97M-V": 0.7, "PBE0-D3(BJ)": 0.86, "r²SCAN-D4": 0.83, "B2GP-PLYP-D3(BJ)": 0.85, "CCSD(T)": 0.86}, {"member": "LaFCl2", "ωB97M-V": 1.1, "PBE0-D3(BJ)": 1.22, "r²SCAN-D4": 1.23, "B2GP-PLYP-D3(BJ)": 1.23, "CCSD(T)": 1.25}, {"member": "LaCl3", "ωB97M-V": 1.35, "PBE0-D3(BJ)": 1.46, "r²SCAN-D4": 1.49, "B2GP-PLYP-D3(BJ)": 1.47, "CCSD(T)": 1.49}], "agreement": {"margin": 0.05, "all methods": {"on_each_member's_sign": {"agree": 3, "disagree": 0}, "on_each_pair's_order": {"agree": 3, "disagree": 0}}, "PBE0-D3(BJ) against ωB97M-V": {"on_each_member's_sign": {"agree": 3, "disagree": 0}, "on_each_pair's_order": {"agree": 3, "disagree": 0}, "mean_difference": 0.13, "mean_absolute_difference_as_percent_of_the_mean_size": 12.4, "mean_absolute_difference_in_changes_between_members_as_percent_of_their_mean_size": 7.7}, "r²SCAN-D4 against ωB97M-V": {"on_each_member's_sign": {"agree": 3, "disagree": 0}, "on_each_pair's_order": {"agree": 3, "disagree": 0}, "mean_difference": 0.133, "mean_absolute_difference_as_percent_of_the_mean_size": 12.7, "mean_absolute_difference_in_changes_between_members_as_percent_of_their_mean_size": 1.5}, "B2GP-PLYP-D3(BJ) against ωB97M-V": {"on_each_member's_sign": {"agree": 3, "disagree": 0}, "on_each_pair's_order": {"agree": 3, "disagree": 0}, "mean_difference": 0.133, "mean_absolute_difference_as_percent_of_the_mean_size": 12.7, "mean_absolute_difference_in_changes_between_members_as_percent_of_their_mean_size": 4.6}, "CCSD(T) against ωB97M-V": {"on_each_member's_sign": {"agree": 3, "disagree": 0}, "on_each_pair's_order": {"agree": 3, "disagree": 0}, "mean_difference": 0.15, "mean_absolute_difference_as_percent_of_the_mean_size": 14.3, "mean_absolute_difference_in_changes_between_members_as_percent_of_their_mean_size": 3.1}}}, {"quantity": "the peak of the total cross section for ionisation by electrons, in Å²", "methods_and_checks": ["The binary-encounter-Bethe (BEB) model, on PySCF's Hartree–Fock orbitals with its threshold moved to DFT's ionisation energy, or on G₀W₀'s levels from ωB97X-D3(BJ). Both have core potentials beyond Ne. On 1 measured peak cross section of a transition metal's compound, BEB on Hartree–Fock's levels is off by 0.30 Å² (2.0%), but that is too few to judge."], "members": [{"member": "LaF3", "BEB on Hartree–Fock's levels": 7.43, "BEB on G₀W₀'s levels": 8.71}, {"member": "LaFCl2", "BEB on Hartree–Fock's levels": 11.8, "BEB on G₀W₀'s levels": 13.4}, {"member": "LaCl3", "BEB on Hartree–Fock's levels": 14.4, "BEB on G₀W₀'s levels": 15.9}], "agreement": {"BEB on G₀W₀'s levels against BEB on Hartree–Fock's levels": {"on_each_member's_sign": {"agree": 3, "disagree": 0}, "on_each_pair's_order": {"agree": 3, "disagree": 0}, "mean_difference": 1.46, "mean_absolute_difference_as_percent_of_the_mean_size": 13.0, "mean_absolute_difference_in_changes_between_members_as_percent_of_their_mean_size": 4.6}}}, {"quantity": "the mean static electronic polarisability, in Å³", "methods_and_checks": ["ωB97M-V without its VV10 term, in PySCF, with all electrons in x2c-TZVPPall and diffuse functions. The polarisability is the electronic part alone, from the dipole in small static fields. The check that follows covers only the members that are marked as within it. On 16 measured polarisabilities (of hydrides, halides, three metallocenes and OsO4), ωB97M-V is off by a mean of 0.31 Å³ (3.6%), which passes the limit of 6% that was set beforehand, as do its trends."], "members": [{"member": "LaF3", "ωB97M-V": 5.29}, {"member": "LaFCl2", "ωB97M-V": 10.3}, {"member": "LaCl3", "ωB97M-V": 12.9}]}]}